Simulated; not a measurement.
{"material": "KNbO₃/BiInO₃ on BiInO₃(001)", "family": "junctions of perovskite oxides", "design": {"substrate": "BiInO3", "face": "001", "first": "KNbO3", "second": "BiInO3"}, "junction": "KNbO₃/BiInO₃ on BiInO₃(001)", "structure": "perovskite", "substrate": "BiInO₃", "face": "(001)", "method": {"program": "dft", "version": "0.2.0 for most permittivities and relaxations of superlattices", "settings": "PAW at 520 eV. Each layer is relaxed in r²SCAN as a strained bulk crystal. Its band edges are those of a dielectric-dependent hybrid, which is PBE0 with its share of exact exchange set once to the inverse of the layer's electronic permittivity in r²SCAN. r²SCAN adds the shifts from a finer k-mesh and from spin–orbit coupling. The potentials at the atoms of an r²SCAN superlattice line up the two layers, whose middles are held while the interfaces relax, and the barriers are the mean of its two interfaces'."}, "check_against_measurements": {"summary": "The barrier for holes was compared with five measured junctions (Schafranek et al., 2011; Treske et al., 2015; Baniecki et al., 2017; Kim et al., 2019; Hoffmann et al., 2026), which are too few for a verdict. Two of the five are photoemission values that their authors think 0.3 and 0.4 eV too small, and two more junctions were left out since laboratories disagree. Its mean error was 0.58 eV in a value, more than the measured values' mean size of 0.34 eV, and 0.43 eV in a change between two junctions, which beats predicting no change (0.73 eV) only through one of the five. Two barriers calculated as 1.1 eV were measured as 0.16 and 0.30 eV, and one calculated as −0.54 eV as 0.15 eV. HSE06, which hadn't been chosen beforehand, did better on the same five, with 0.37 eV in a value and 0.16 eV in a change. The barrier for electrons did worse than predicting no change, with a mean error of 1.2 eV on six junctions, whose values were derived from valence offsets and gaps, or from tunnelling fits that their authors call underestimates (Kim et al., 2017 and 2019; Cho et al., 2021). Alloys and the gaps are unchecked.", "properties": {"barrier for holes": {"bar": "missed, with too few cases, an error in a change of 0.43 eV, against a bar of 0.35 and 0.73 for predicting no change, and an error in a value of 0.58 eV, against a bar of 0.17", "least_change_taken_as_resolved": "0.75 eV"}}, "failed": {"barrier for electrons": "an error in a change of 0.83 eV, against a bar of 0.13 and 0.27 for predicting no change"}}, "warnings": "An alloy is one small ordered cell, the interfaces are undoped, and the atoms don't vibrate. Whether a layer could be grown, or would relax its strain, separate or take another structure, is untested. Each bulk layer keeps a centre of inversion, so a ferroelectric is calculated unpolarised. The superlattice's free planes can polarise. In five junctions with a titanate, barring their moves in the plane changed the r²SCAN line-up by up to 0.05 eV. Relaxed in the DFT code's r²SCAN, eleven alloys' lattice constants lay from 0.1% below to 0.8% above the interpolated ones, so an alloy's strains can be out by that much. Two B cations in equal amounts are in rock-salt order, whose gap may be far from a random alloy's. The layers share an AO plane at one interface and a BO₂ plane at the other, and the barriers are the mean of the two. Those planes leave no charge even where the cations' valences differ, so any electron gas is left out.", "definitions": "The barrier for electrons is the second layer's conduction edge less the first's, and that for holes is the first's valence edge less the second's. Of the four methods, the last is the result, and the only one that the check against measurements speaks of. The substrate only sets the lattice in the plane. Strain is positive under tension, against a lattice that in an alloy is interpolated linearly between calculated ones.", "barriers_from_the_first_layer_into_the_second_eV": {"r²SCAN": {"electrons": 1.362, "holes": -0.14}, "HSE06": {"electrons": 1.371, "holes": -0.34}, "dielectric-dependent hybrid": {"electrons": 1.321, "holes": -0.249}, "that hybrid with spin–orbit coupling": {"electrons": 0.952, "holes": -0.223}}, "calculated_alignment": "staggered (type II)", "layers": [{"material": "KNbO₃", "is_an_ordered_model_of_an_alloy": false, "strains_along_the_cell_vectors_in_the_plane_percent": [2.48, 2.48], "principal_strains_in_the_plane_percent": [2.48, 2.48], "strain_along_the_growth_percent": -0.88, "mean_bonds_A": {"Nb–O": 2.025}, "mean_B_O_B_angles_degrees": {"in the plane": 180.0, "across the plane": 180.0}, "electronic_permittivity_r2scan": 5.88, "share_of_exact_exchange": 0.17, "orbitals_of_the_edges_r2scan": {"valence": {"O 2p": 1.0}, "conduction": {"Nb 4d": 1.0}}, "gap_eV": {"r²SCAN": 1.792, "HSE06": 2.655, "dielectric-dependent hybrid": 2.736, "that hybrid with spin–orbit coupling": 2.703}, "structure_before_relaxing_A": {"symbols": ["O", "O", "O", "O", "O", "O", "O", "O", "O", "O", "O", "O", "Nb", "Nb", "Nb", "Nb", "K", "K", "K", "K"], "cell": [[5.792, 0.0, 0.0], [0.0, 5.792, 0.0], [0.0, 0.0, 7.875527]], "positions": [[1.3032, 1.5928, -0.196916], [4.1992, 1.3032, 0.196916], [1.5928, 4.4888, -0.196916], [4.4888, 4.1992, 0.196916], [0.289559, 0.0, 1.968882], [2.606441, 2.896, 1.968882], [1.3032, 1.5928, 4.13468], [4.1992, 1.3032, 3.740847], [1.5928, 4.4888, 4.13468], [4.4888, 4.1992, 3.740847], [-0.289559, 0.0, 5.906645], [3.185559, 2.896, 5.906645], [0.0, 0.0, 0.0], [2.896, 2.896, 0.0], [0.0, 0.0, 3.937764], [2.896, 2.896, 3.937764], [2.896, 0.0, 1.968882], [0.0, 2.896, 1.968882], [2.896, 0.0, 5.906645], [0.0, 2.896, 5.906645]]}, "structure_after_relaxing_A": {"symbols": ["O", "O", "O", "O", "O", "O", "O", "O", "O", "O", "O", "O", "Nb", "Nb", "Nb", "Nb", "K", "K", "K", "K"], "cell": [[5.792, 0.0, 0.0], [0.0, 5.792, 0.0], [0.0, 0.0, 7.921821]], "positions": [[1.448012, 1.447988, 7.921855], [4.344012, 1.448012, -3.4e-05], [1.447988, 4.343988, 7.921855], [4.343988, 4.344012, -3.4e-05], [1e-05, 4.1e-05, 1.980455], [2.89599, 2.896041, 1.980455], [1.448012, 1.447988, 3.960877], [4.344012, 1.448012, 3.960944], [1.447988, 4.343988, 3.960877], [4.343988, 4.344012, 3.960944], [5.79199, -4.1e-05, 5.941366], [2.89601, 2.895959, 5.941366], [0.0, -0.0, 0.0], [2.896, 2.896, 0.0], [0.0, -0.0, 3.960911], [2.896, 2.896, 3.960911], [2.896064, 1.4e-05, 1.980455], [-6.4e-05, 2.896014, 1.980455], [2.895936, -1.4e-05, 5.941366], [6.4e-05, 2.895986, 5.941366]]}}, {"material": "BiInO₃", "is_an_ordered_model_of_an_alloy": false, "strains_along_the_cell_vectors_in_the_plane_percent": [0.0, 0.0], "principal_strains_in_the_plane_percent": [0.0, 0.0], "strain_along_the_growth_percent": -0.2, "mean_bonds_A": {"In–O": 2.182}, "mean_B_O_B_angles_degrees": {"in the plane": 140.2, "across the plane": 137.7}, "electronic_permittivity_r2scan": 5.78, "share_of_exact_exchange": 0.173, "orbitals_of_the_edges_r2scan": {"valence": {"O 2p": 0.772, "In 4d": 0.006, "Bi 6s": 0.2, "Bi 6p": 0.021}, "conduction": {"O 2s": 0.158, "O 2p": 0.066, "In 5s": 0.282, "In 5p": 0.054, "Bi 6s": 0.019, "Bi 6p": 0.42}}, "gap_eV": {"r²SCAN": 3.014, "HSE06": 3.686, "dielectric-dependent hybrid": 3.809, "that hybrid with spin–orbit coupling": 3.432}, "structure_before_relaxing_A": {"symbols": ["O", "O", "O", "O", "O", "O", "O", "O", "O", "O", "O", "O", "In", "In", "In", "In", "Bi", "Bi", "Bi", "Bi"], "cell": [[5.792, 0.0, 0.0], [0.0, 5.792, 0.0], [0.0, 0.0, 8.191]], "positions": [[1.3032, 1.5928, -0.204778], [4.1992, 1.3032, 0.204778], [1.5928, 4.4888, -0.204778], [4.4888, 4.1992, 0.204778], [0.289596, 0.0, 2.04775], [2.606404, 2.896, 2.04775], [1.3032, 1.5928, 4.300278], [4.1992, 1.3032, 3.890722], [1.5928, 4.4888, 4.300278], [4.4888, 4.1992, 3.890722], [-0.289596, 0.0, 6.14325], [3.185596, 2.896, 6.14325], [0.0, 0.0, 0.0], [2.896, 2.896, 0.0], [0.0, 0.0, 4.0955], [2.896, 2.896, 4.0955], [2.896, 0.0, 2.04775], [0.0, 2.896, 2.04775], [2.896, 0.0, 6.14325], [0.0, 2.896, 6.14325]]}, "structure_after_relaxing_A": {"symbols": ["O", "O", "O", "O", "O", "O", "O", "O", "O", "O", "O", "O", "In", "In", "In", "In", "Bi", "Bi", "Bi", "Bi"], "cell": [[5.792, 0.0, 0.0], [0.0, 5.792, 0.0], [0.0, 0.0, 8.174928]], "positions": [[1.026918, 1.819899, 7.691001], [3.922918, 1.076101, 0.483927], [1.869082, 4.715899, 7.691001], [4.765082, 3.972101, 0.483927], [0.757773, 0.227139, 2.043732], [2.138227, 3.123139, 2.043732], [1.026918, 1.819899, 4.571391], [3.922918, 1.076101, 3.603537], [1.869082, 4.715899, 4.571391], [4.765082, 3.972101, 3.603537], [5.034227, -0.227139, 6.131196], [3.653773, 2.668861, 6.131196], [-0.0, 0.0, -0.0], [2.896, 2.896, -0.0], [0.0, 0.0, 4.087464], [2.896, 2.896, 4.087464], [2.942286, -0.217598, 2.043732], [-0.046286, 2.678402, 2.043732], [2.849714, 0.217598, 6.131196], [0.046286, 3.113598, 6.131196]]}}], "superlattice": {"thicknesses_A": {"BiInO₃": 22.5, "KNbO₃": 25.7}, "atoms_held": [1, 3, 6, 8, 11, 14, 17, 20, 23, 26, 29, 31, 34, 36, 39, 42, 45, 48, 51, 53, 56, 59, 63, 66, 70, 73, 76, 79, 82, 85, 89, 92, 95, 98, 102, 105, 108, 111, 115, 118], "structure_before_relaxing_A": {"symbols": ["O", "O", "O", "O", "O", "O", "O", "O", "O", "O", "O", "O", "O", "O", "O", "O", "O", "O", "O", "O", "O", "O", "O", "O", "O", "O", "O", "O", "O", "O", "O", "O", "O", "In", "In", "In", "In", "In", "In", "In", "In", "In", "In", "In", "Bi", "Bi", "Bi", "Bi", "Bi", "Bi", "Bi", "Bi", "Bi", "Bi", "Bi", "O", "O", "O", "O", "O", "O", "O", "O", "O", "O", "O", "O", "O", "O", "O", "O", "O", "O", "O", "O", "O", "O", "O", "O", "O", "O", "O", "O", "O", "O", "O", "O", "O", "O", "O", "O", "O", "O", "O", "Nb", "Nb", "Nb", "Nb", "Nb", "Nb", "Nb", "Nb", "Nb", "Nb", "Nb", "Nb", "Nb", "K", "K", "K", "K", "K", "K", "K", "K", "K", "K", "K", "K", "K"], "cell": [[5.792, 0.0, 0.0], [0.0, 5.792, 0.0], [0.0, 0.0, 48.22697]], "positions": [[1.026918, 1.819899, 47.743043], [1.026918, 1.819899, 7.691001], [1.026918, 1.819899, 15.865929], [3.922918, 1.076101, 8.658855], [3.922918, 1.076101, 16.833783], [1.869082, 4.715899, 47.743043], [1.869082, 4.715899, 7.691001], [1.869082, 4.715899, 15.865929], [4.765082, 3.972101, 8.658855], [4.765082, 3.972101, 16.833783], [0.757773, 0.227139, 2.043732], [0.757773, 0.227139, 10.21866], [0.757773, 0.227139, 18.393588], [2.138227, 3.123139, 2.043732], [2.138227, 3.123139, 10.21866], [2.138227, 3.123139, 18.393588], [1.026918, 1.819899, 4.571391], [1.026918, 1.819899, 12.746319], [1.026918, 1.819899, 20.921247], [3.922918, 1.076101, 3.603537], [3.922918, 1.076101, 11.778465], [3.922918, 1.076101, 19.953393], [1.869082, 4.715899, 4.571391], [1.869082, 4.715899, 12.746319], [1.869082, 4.715899, 20.921247], [4.765082, 3.972101, 3.603537], [4.765082, 3.972101, 11.778465], [4.765082, 3.972101, 19.953393], [5.034227, 5.564861, 6.131196], [5.034227, 5.564861, 14.306124], [3.653773, 2.668861, 6.131196], [3.653773, 2.668861, 14.306124], [3.653773, 2.668861, 22.481052], [0.0, -0.0, -0.0], [0.0, -0.0, 8.174928], [0.0, -0.0, 16.349856], [2.896, 2.896, 8.174928], [2.896, 2.896, 16.349856], [0.0, -0.0, 4.087464], [0.0, -0.0, 12.262392], [0.0, -0.0, 20.43732], [2.896, 2.896, 4.087464], [2.896, 2.896, 12.262392], [2.896, 2.896, 20.43732], [2.942286, 5.574402, 2.043732], [2.942286, 5.574402, 10.21866], [2.942286, 5.574402, 18.393588], [5.745714, 2.678402, 2.043732], [5.745714, 2.678402, 10.21866], [5.745714, 2.678402, 18.393588], [2.849714, 0.217598, 6.131196], [2.849714, 0.217598, 14.306124], [0.046286, 3.113598, 6.131196], [0.046286, 3.113598, 14.306124], [0.046286, 3.113598, 22.481052], [1.448012, 1.447988, 24.461541], [1.448012, 1.447988, 32.383362], [1.448012, 1.447988, 40.305183], [4.344012, 1.448012, 24.461473], [4.344012, 1.448012, 32.383294], [4.344012, 1.448012, 40.305115], [4.344012, 1.448012, 48.226936], [1.447988, 4.343988, 24.461541], [1.447988, 4.343988, 32.383362], [1.447988, 4.343988, 40.305183], [4.343988, 4.344012, 24.461473], [4.343988, 4.344012, 32.383294], [4.343988, 4.344012, 40.305115], [4.343988, 4.344012, 48.226936], [1e-05, 4.1e-05, 26.441962], [1e-05, 4.1e-05, 34.363783], [1e-05, 4.1e-05, 42.285604], [2.89599, 2.896041, 26.441962], [2.89599, 2.896041, 34.363783], [2.89599, 2.896041, 42.285604], [1.448012, 1.447988, 28.422384], [1.448012, 1.447988, 36.344205], [1.448012, 1.447988, 44.266026], [4.344012, 1.448012, 28.422451], [4.344012, 1.448012, 36.344272], [4.344012, 1.448012, 44.266093], [1.447988, 4.343988, 28.422384], [1.447988, 4.343988, 36.344205], [1.447988, 4.343988, 44.266026], [4.343988, 4.344012, 28.422451], [4.343988, 4.344012, 36.344272], [4.343988, 4.344012, 44.266093], [5.79199, 5.791959, 22.481052], [5.79199, 5.791959, 30.402873], [5.79199, 5.791959, 38.324694], [5.79199, 5.791959, 46.246515], [2.89601, 2.895959, 30.402873], [2.89601, 2.895959, 38.324694], [2.89601, 2.895959, 46.246515], [-0.0, -0.0, 24.461507], [-0.0, -0.0, 32.383328], [-0.0, -0.0, 40.305149], [2.896, 2.896, 24.461507], [2.896, 2.896, 32.383328], [2.896, 2.896, 40.305149], [2.896, 2.896, -0.0], [-0.0, -0.0, 28.422418], [-0.0, -0.0, 36.344239], [-0.0, -0.0, 44.26606], [2.896, 2.896, 28.422418], [2.896, 2.896, 36.344239], [2.896, 2.896, 44.26606], [2.896064, 1.4e-05, 26.441962], [2.896064, 1.4e-05, 34.363783], [2.896064, 1.4e-05, 42.285604], [5.791936, 2.896014, 26.441962], [5.791936, 2.896014, 34.363783], [5.791936, 2.896014, 42.285604], [2.895936, 5.791986, 22.481052], [2.895936, 5.791986, 30.402873], [2.895936, 5.791986, 38.324694], [2.895936, 5.791986, 46.246515], [6.4e-05, 2.895986, 30.402873], [6.4e-05, 2.895986, 38.324694], [6.4e-05, 2.895986, 46.246515]]}, "structure_after_relaxing_A": {"symbols": ["O", "O", "O", "O", "O", "O", "O", "O", "O", "O", "O", "O", "O", "O", "O", "O", "O", "O", "O", "O", "O", "O", "O", "O", "O", "O", "O", "O", "O", "O", "O", "O", "O", "In", "In", "In", "In", "In", "In", "In", "In", "In", "In", "In", "Bi", "Bi", "Bi", "Bi", "Bi", "Bi", "Bi", "Bi", "Bi", "Bi", "Bi", "O", "O", "O", "O", "O", "O", "O", "O", "O", "O", "O", "O", "O", "O", "O", "O", "O", "O", "O", "O", "O", "O", "O", "O", "O", "O", "O", "O", "O", "O", "O", "O", "O", "O", "O", "O", "O", "O", "O", "Nb", "Nb", "Nb", "Nb", "Nb", "Nb", "Nb", "Nb", "Nb", "Nb", "Nb", "Nb", "Nb", "K", "K", "K", "K", "K", "K", "K", "K", "K", "K", "K", "K", "K"], "cell": [[5.792, 0.0, 0.0], [0.0, 5.792, 0.0], [0.0, 0.0, 48.22697]], "positions": [[1.338532, 1.732786, 48.135914], [1.026918, 1.819899, 7.691001], [0.972227, 1.869116, 15.895125], [3.922918, 1.076101, 8.658855], [3.850372, 1.064722, 16.73322], [1.882847, 4.61683, 48.189867], [1.869082, 4.715899, 7.691001], [1.816492, 4.723989, 15.8605], [4.765082, 3.972101, 8.658855], [4.547764, 4.174353, 17.010808], [0.646781, 0.143588, 2.074299], [0.757773, 0.227139, 10.21866], [0.690104, 0.326659, 18.341833], [2.423772, 3.174029, 2.055388], [2.138227, 3.123139, 10.21866], [2.232129, 3.084859, 18.386697], [1.137105, 1.778555, 4.639866], [1.026918, 1.819899, 12.746319], [0.996322, 1.859551, 20.593996], [4.21371, 1.305367, 3.436519], [3.922918, 1.076101, 11.778465], [4.041256, 1.074564, 19.857914], [1.957135, 4.770082, 4.49629], [1.869082, 4.715899, 12.746319], [1.594621, 4.441746, 20.926194], [4.801218, 3.959388, 3.711856], [4.765082, 3.972101, 11.778465], [4.780854, 3.901414, 20.365576], [5.041848, 5.572066, 6.138325], [5.034227, 5.564861, 14.306124], [3.676648, 2.649357, 6.162526], [3.653773, 2.668861, 14.306124], [3.026282, 2.737908, 22.59002], [0.013305, -0.04689, 0.022889], [0.0, 0.0, 8.174928], [-0.029568, 0.007698, 16.331773], [2.896, 2.896, 8.174928], [2.897928, 2.923452, 16.343924], [0.003847, 0.004139, 4.103058], [0.0, 0.0, 12.262392], [0.021786, 0.010399, 20.42967], [2.925547, 2.876619, 4.123203], [2.896, 2.896, 12.262392], [2.947361, 2.823067, 20.440779], [2.770246, 5.391318, 1.930093], [2.942286, 5.574402, 10.21866], [3.01, 5.575496, 18.268511], [5.53091, 2.62592, 2.084582], [5.745714, 2.678402, 10.21866], [5.910864, 2.575533, 18.56122], [2.833784, 0.211518, 6.154193], [2.849714, 0.217598, 14.306124], [0.043746, 3.108957, 6.10627], [0.046286, 3.113598, 14.306124], [0.273806, 3.336316, 22.237716], [1.405019, 1.385849, 24.456929], [1.448012, 1.447988, 32.383362], [1.423047, 1.423333, 40.295227], [4.365644, 1.397433, 24.596449], [4.344012, 1.448012, 32.383294], [4.311515, 1.489495, 40.306604], [4.142343, 1.416516, 48.615256], [1.462571, 4.248753, 24.38255], [1.447988, 4.343988, 32.383362], [1.422544, 4.378949, 40.299025], [4.30982, 4.29908, 24.580666], [4.343988, 4.344012, 32.383294], [4.311316, 4.312626, 40.308228], [4.521146, 4.087246, 48.721736], [0.080723, -0.078195, 26.475552], [1e-05, 4.1e-05, 34.363783], [-0.030345, 0.012788, 42.270225], [2.877973, 2.845818, 26.481557], [2.89599, 2.896041, 34.363783], [2.824581, 2.899951, 42.272555], [1.47162, 1.459437, 28.464346], [1.448012, 1.447988, 36.344205], [1.434691, 1.438078, 44.293033], [4.381243, 1.395767, 28.421727], [4.344012, 1.448012, 36.344272], [4.317595, 1.512141, 44.209216], [1.476989, 4.292954, 28.465515], [1.447988, 4.343988, 36.344205], [1.438476, 4.380761, 44.277222], [4.369144, 4.362423, 28.439635], [4.343988, 4.344012, 36.344272], [4.310707, 4.319354, 44.191616], [5.604974, 5.581803, 22.594059], [5.814109, 5.780585, 30.41425], [5.79199, 5.791959, 38.324694], [5.652438, 5.776191, 46.154474], [2.936639, 2.879825, 30.420555], [2.89601, 2.895959, 38.324694], [3.025334, 2.92217, 46.280334], [-0.014107, 0.190547, 24.52755], [0.0, 0.0, 32.383328], [0.205243, 0.004597, 40.318014], [2.948686, 3.045114, 24.47896], [2.896, 2.896, 32.383328], [3.092301, 2.900005, 40.282596], [2.817697, 2.838023, -0.047348], [-0.19823, -0.018552, 28.447131], [0.0, 0.0, 36.344239], [0.203381, 0.015104, 44.284738], [2.689472, 2.878019, 28.43486], [2.896, 2.896, 36.344239], [3.092765, 2.917408, 44.193935], [2.826427, 0.020382, 26.48857], [2.896064, 1.4e-05, 34.363783], [3.006329, 0.013571, 42.264272], [5.754524, 2.937426, 26.482506], [5.791936, 2.896014, 34.363783], [5.902234, 2.905242, 42.269034], [2.942505, 5.890334, 22.561263], [2.844616, 5.783453, 30.440478], [2.895936, 5.791986, 38.324694], [2.981309, 5.828653, 46.167748], [-0.053269, 2.886081, 30.438662], [6.4e-05, 2.895986, 38.324694], [0.027182, 2.930942, 46.193193]]}}, "run_times": ["r²SCAN relaxation of a strained layer in the DFT code, 4 runs (20 atoms): 21 to 55 s each on 16 vCPUs (AMD EPYC, Intel Xeon).", "r²SCAN bands and permittivity of a strained layer in the DFT code (20 atoms): 261 s on 16 vCPUs (AMD EPYC).", "r²SCAN, HSE06, dielectric-dependent hybrid and spin–orbit levels of a strained layer in the DFT code, 2 runs (20 atoms): 103 to 171 s each on 16 vCPUs (AMD EPYC).", "r²SCAN bands and permittivity of a strained layer in the DFT code (20 atoms): 115 s on 16 vCPUs (Intel Xeon).", "r²SCAN relaxation of the superlattice (120 atoms): 631 s on 16 vCPUs (Intel Xeon)."]}